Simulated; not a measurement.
{"formula": "AuInGeS3", "space_group": "Cmcm", "property": "Mössbauer parameters", "of": {"nucleus": "197Au"}, "method": {"name": "r²SCAN", "program": "dft", "known_error": "Those of linear gold(I) were 11 to 38% too small, and those of square-planar gold(III) up to 1.9 mm/s off, most of all where the measured one is near zero."}, "notes": ["Spin–orbit coupling is left out, which can move the gradients at and beside Au and In. In our tests it moved some heavy elements' by next to nothing, and Bi's in Bi₂Se₃ by over half."], "values": {"sites": {"Au": {"isomer_shift_mm_per_s": null, "quadrupole_splitting_mm_per_s": -4.57, "Vzz_1e21_V_per_m2": -43.0, "asymmetry": 0.11, "Vzz_axis": "along c (towards a neighbouring S)"}}}, "structure": {"cell": {"a": 3.762, "b": 13.667, "c": 10.082}, "sites": [["Au", "4c", 0, 0.3369, 0.25], ["In", "4a", 0, 0, 0], ["Ge", "4c", 0, 0.6808, 0.25], ["S", "4c", 0, 0.0597, 0.25], ["S", "8f", 0, 0.3684, 0.0223]], "relaxed_in": "r²SCAN", "starting_structure": "a calculated one from the Open Quantum Materials Database"}, "ground_state": {"method": "r²SCAN", "program": "dft", "energy_above_hull_meV_per_atom": 81, "magnetic_order": "none"}, "notes_on_the_results": {"notes": ["The parameters are for atoms at rest. Velocities are for the γ ray of 77.3 keV. The splitting has the sign of eQVzz, for the ground level's tabulated quadrupole moment Q of +547 mb (Stone, IAEA, INDC(NDS)-0833, 2021).", "At Au the isomer shift comes out as +2.04 mm/s.", "By Löwdin's projections in the DFT code, Au's d orbitals hold 9.62 electrons, and dxy + dx²−y² − (dxz + dyz)/2 − dz² is +0.20, with z along the axis of Vzz. These counts move charge from anions to cations, so they compare only between sites with like neighbours, and to about 0.03 electron. A positive imbalance makes Vzz more positive, but uneven p orbitals, which aren't counted, often outweigh it.", "The isomer shift is against a source in Pt, from the density at the nucleus by a straight line that is fitted to the measured shifts of 12 sites. It misses those by nearly a fifth of their range, so the shift isn't given as a value.", "The remaining notes are on the crystal's structure and ground state.", "At its size, the gap in r²SCAN is typically 20 to 40% too narrow, by our tests, and can be under half the real one."]}, "run_times": {"this_property": ["r²SCAN single point with electric field gradients (12 atoms, 160 k-points): 19 s on 4 vCPUs (Intel Xeon).", "r²SCAN single point (12 atoms, 160 k-points): 25 s on 4 vCPUs (AMD EPYC).", "Together these used 2.9 vCPU-minutes."]}}